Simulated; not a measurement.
{"material": "amorphous SiO₂/largely crystalline HfO₂ with an oxide layer of 75% Lu and 25% Ge", "family": "dipole layers between amorphous silica and largely crystalline hafnia", "design": {"dopant": "Ge", "codopant": "Lu", "share": 75}, "added_cations_1e14_per_cm2": {"Ge": 1.81, "Lu": 5.44}, "method": "Learned potentials made this structure. NEP89 quenched the two films, and PET-MAD relaxed them, and then, with every mass set to 25 u, melted the middle of the stack at 5000 K, held it at 3200 K for 4.5 ps, cooled it to 1400 K in 9 ps and then to 100 K, and relaxed it. r²SCAN at 500 eV (PAW, Γ point, dipole correction) then relaxed it for up to 12 steps, towards 0.12 eV/Å. Atoms tagged 0 stayed where the potentials put them, and those tagged 2 moved as one body. The undoped stacks' and crystalline oxides' values were calculated beforehand in the DFT code, with the same PAW files. A threshold shift is the vacuum step of a blank, which is the same stack with a layer of HfO₂, less this stack's.", "check_against_measurements": "This method missed its check: for six elements, differences between mean shifts were 0.32 V off, where 0.25 was allowed and predicting no change gives 0.44. That supports a large change's direction, and not its size. The other quantities are unchecked. No measured shift was compared for Ge. No measured shift was compared for Lu.", "limits": "There is no silicon channel, gate metal or fixed charge, and the layer was put at the interface by hand. The potentials have no explicit long-range electrostatics. PET-MAD's energies favour large dipoles more than r²SCAN's do, so it probably exaggerates differences between layers. The slab's free faces can set its gap. The melt's height is fixed by an assumed volume for each oxide, which the added thickness mostly repeats.", "note": "This is one small glass. Its step scatters from glass to glass by 0.6 to 1.2 V, depending on the layer, so only the mean of many is a prediction. A state's shares are as the DFT code divides it among the atoms, and another division would give other shares.", "zero_of_the_shifts": "The blank only adds HfO₂ to HfO₂, which should shift nothing, yet its vacuum step lies 0.26 ± 0.05 V from that of the stack with no layer, for an unknown cause. So the zero of these shifts is unsure by about that much, and those from the blank were mostly more negative than the measured ones. This layer's mean shift is negative from the blank and positive from the stack with no layer, so the calculation doesn't show which way it moves a threshold.", "threshold_shift_of_all_cells_V": {"mean": -0.256, "standard_error": 0.082, "cells": 127, "mean_from_the_stack_with_no_layer": 0.015}, "r2SCAN": {"vacuum_step_hafnia_less_silica_eV": -2.036, "slab_gap_eV": 3.71, "highest_filled_state_shares": {"Si": 0.03, "O": 0.92, "Hf": 0.0, "Lu": 0.05, "Ge": 0.0}, "lowest_empty_state_shares": {"Si": 0.0, "O": 0.46, "Hf": 0.53, "Lu": 0.01, "Ge": 0.0}, "threshold_shift_V": 0.253, "largest_force_left_eV_per_angstrom": 0.115, "dopants": {"Ge": {"effective_coordination_number": 4.43, "oxygen_bond_angstrom": 1.777, "share_of_its_oxygens_on_Si": 0.33, "share_of_its_oxygens_on_Hf": 0.56}, "Lu": {"effective_coordination_number": 4.65, "oxygen_bond_angstrom": 2.185, "share_of_its_oxygens_on_Si": 0.58, "share_of_its_oxygens_on_Hf": 0.46}}, "Si_O_Si_bridges": 40, "oxygens_on_one_Si": 16, "O_O_bonds": 0}, "structure_from_the_learned_potentials": {"cell_angstrom": [10.5, 10.5, 29.0], "elements": "Si Si Si O O Si O Si O O O O O Si O Si O Si O O O Si O O Si O O O O O Si Si Si O Si Si O Si O O O O Si O Si O O O O O Si Si O O O Si Si O O O Si O O Si O O O O O O O O O O Hf O Hf Hf Hf O O Hf O O O O O O Hf Hf O Hf Hf O O Hf Hf O O Hf Hf Hf O O O Hf O Hf O Hf Hf O O O O O Hf O O Hf O O O O O O O O O O Hf O O O O O Hf O O Hf O O O Hf Lu O O O O O O O O O Lu Ge Lu Lu O Ge O Lu O Lu O", "tags": "011111111000010101011101111100100011001111100111110000000001000010010111211122221121122112212122121221212111221211121122111121211211222121222221111111111111111111111", "positions_angstrom": [[6.223, 4.49, 6.447], [6.126, 4.089, 9.586], [9.794, 1.633, 10.19], [4.754, 3.66, 10.285], [7.753, 8.632, 12.537], [10.014, 5.284, 13.009], [0.936, 5.01, 9.315], [7.404, 1.841, 11.323], [6.786, 2.211, 12.777], [4.187, 0.811, 5.796], [7.568, 8.087, 5.898], [6.368, 3.982, 7.975], [7.666, 4.291, 5.699], [1.606, 9.0, 14.46], [9.73, 7.758, 7.379], [3.775, 2.562, 11.013], [4.166, 2.169, 7.991], [6.124, 8.365, 12.467], [9.373, 4.705, 7.633], [6.956, 0.426, 10.634], [3.94, 2.219, 12.558], [6.533, 9.531, 15.825], [4.89, 8.663, 6.251], [0.107, 9.504, 14.104], [8.971, 7.907, 11.671], [8.194, 7.263, 10.389], [5.735, 8.07, 10.847], [5.124, 9.524, 12.904], [3.679, 10.112, 8.09], [10.27, 10.38, 7.107], [7.544, 0.239, 9.094], [9.988, 9.17, 8.121], [6.169, 7.696, 6.707], [6.127, 0.39, 8.272], [6.674, 7.21, 9.802], [1.728, 4.786, 10.752], [9.416, 6.224, 5.35], [9.2, 7.764, 5.844], [6.74, 0.399, 14.909], [0.714, 4.801, 12.068], [0.178, 1.363, 16.039], [8.628, 4.476, 12.686], [0.954, 9.536, 10.348], [8.571, 9.499, 8.798], [10.389, 3.931, 8.646], [2.288, 9.198, 11.103], [8.687, 1.391, 8.988], [9.985, 3.207, 10.012], [10.135, 8.861, 11.096], [4.537, 2.328, 15.698], [9.216, 4.729, 6.003], [3.746, 9.859, 6.47], [6.428, 7.874, 8.33], [5.076, 3.48, 5.841], [2.205, 9.547, 5.929], [0.645, 10.102, 5.774], [0.906, 2.618, 6.104], [0.977, 9.071, 8.741], [0.717, 1.18, 5.302], [7.193, 3.117, 10.343], [3.995, 2.358, 6.37], [5.842, 6.102, 6.409], [2.51, 2.918, 5.978], [4.596, 0.791, 8.753], [4.175, 1.118, 10.265], [0.59, 2.769, 7.724], [10.373, 3.712, 5.427], [0.549, 0.64, 10.245], [10.183, 8.895, 5.078], [2.681, 10.176, 14.452], [2.328, 3.258, 10.725], [6.277, 5.665, 9.877], [9.804, 4.647, 22.099], [9.681, 0.49, 18.508], [7.741, 4.837, 18.308], [1.022, 5.93, 20.288], [1.055, 0.512, 22.392], [6.304, 8.42, 23.489], [2.8, 3.174, 23.492], [6.304, 9.894, 22.1], [7.995, 9.767, 16.665], [9.623, 2.064, 19.805], [6.303, 1.922, 21.907], [8.0, 3.3, 19.68], [1.378, 8.206, 15.95], [4.552, 1.877, 23.864], [1.054, 1.882, 23.864], [4.417, 0.828, 20.084], [6.191, 2.293, 19.774], [9.804, 3.176, 23.492], [2.805, 9.897, 22.106], [9.823, 6.96, 19.628], [6.301, 3.173, 23.491], [5.821, 3.56, 17.951], [1.054, 7.13, 23.865], [9.807, 8.425, 23.493], [4.329, 10.104, 18.358], [2.804, 1.924, 21.906], [6.641, 8.055, 15.259], [4.554, 0.51, 22.391], [4.551, 5.759, 22.385], [7.837, 10.022, 18.689], [6.307, 7.171, 21.902], [4.68, 6.157, 20.257], [8.05, 1.878, 23.863], [1.071, 1.075, 17.826], [0.438, 8.374, 18.772], [3.044, 2.585, 19.935], [8.055, 7.128, 23.858], [1.053, 5.764, 22.389], [6.352, 7.229, 19.74], [1.05, 4.324, 23.918], [6.342, 0.987, 18.159], [7.942, 5.903, 20.226], [6.484, 6.339, 17.963], [4.552, 4.319, 23.913], [10.221, 3.371, 16.11], [0.103, 2.927, 18.17], [9.81, 1.927, 21.908], [2.804, 8.423, 23.491], [3.354, 8.228, 18.817], [4.725, 3.367, 20.463], [5.474, 6.968, 13.079], [7.945, 0.822, 20.291], [8.052, 4.32, 23.914], [8.27, 8.342, 19.625], [9.806, 9.897, 22.105], [3.033, 1.866, 18.018], [8.355, 3.592, 16.841], [6.303, 4.644, 22.099], [2.838, 6.234, 19.477], [3.96, 5.4, 15.742], [4.555, 7.126, 23.858], [2.802, 7.174, 21.905], [9.814, 7.176, 21.906], [10.428, 5.05, 14.608], [8.052, 5.759, 22.387], [2.318, 10.024, 17.576], [2.801, 4.647, 22.103], [8.054, 0.509, 22.392], [4.556, 9.567, 23.916], [8.052, 9.569, 23.917], [1.056, 9.573, 23.922], [3.635, 3.687, 16.852], [3.398, 7.68, 11.932], [6.671, 4.187, 14.786], [9.638, 6.824, 12.674], [1.745, 3.891, 16.154], [8.993, 1.558, 11.617], [8.896, 2.406, 14.614], [2.974, 4.329, 18.805], [2.186, 7.592, 13.738], [2.056, 6.48, 17.582], [1.142, 1.402, 20.025], [9.178, 0.227, 14.887], [7.747, 3.39, 13.686], [6.556, 2.322, 16.34], [1.868, 6.049, 15.425], [5.922, 9.098, 19.117], [1.816, 8.288, 17.701], [2.772, 5.969, 11.012], [4.392, 0.773, 13.962], [9.475, 5.792, 18.088], [5.802, 6.171, 14.995], [5.089, 9.76, 16.549]]}, "structure_after_r2SCAN": {"cell_angstrom": [10.5, 10.5, 29.0], "elements": "Si Si Si O O Si O Si O O O O O Si O Si O Si O O O Si O O Si O O O O O Si Si Si O Si Si O Si O O O O Si O Si O O O O O Si Si O O O Si Si O O O Si O O Si O O O O O O O O O O Hf O Hf Hf Hf O O Hf O O O O O O Hf Hf O Hf Hf O O Hf Hf O O Hf Hf Hf O O O Hf O Hf O Hf Hf O O O O O Hf O O Hf O O O O O O O O O O Hf O O O O O Hf O O Hf O O O Hf Lu O O O O O O O O O Lu Ge Lu Lu O Ge O Lu O Lu O", "tags": "011111111000010101011101111100100011001111100111110000000001000010010111211122221121122112212122121221212111221211121122111121211211222121222221111111111111111111111", "positions_angstrom": [[6.223, 4.49, 6.447], [6.173, 4.115, 9.577], [9.832, 1.645, 10.185], [4.814, 3.688, 10.293], [7.822, 8.691, 12.488], [10.108, 5.391, 12.886], [0.958, 5.026, 9.247], [7.438, 1.883, 11.288], [6.812, 2.363, 12.708], [4.187, 0.811, 5.796], [7.568, 8.087, 5.898], [6.368, 3.982, 7.975], [7.666, 4.291, 5.699], [1.693, 9.107, 14.292], [9.73, 7.758, 7.379], [3.804, 2.6, 10.973], [4.166, 2.169, 7.991], [6.197, 8.419, 12.454], [9.373, 4.705, 7.633], [6.97, 0.465, 10.631], [3.944, 2.306, 12.526], [6.7, 9.704, 15.638], [4.89, 8.663, 6.251], [0.219, 9.629, 13.884], [9.033, 7.989, 11.615], [8.268, 7.298, 10.353], [5.806, 8.09, 10.832], [5.22, 9.612, 12.833], [3.679, 10.112, 8.09], [10.27, 10.38, 7.107], [7.553, 0.25, 9.089], [9.988, 9.17, 8.121], [6.169, 7.696, 6.707], [6.127, 0.39, 8.272], [6.74, 7.225, 9.789], [1.795, 4.822, 10.651], [9.416, 6.224, 5.35], [9.2, 7.764, 5.844], [6.888, 0.563, 14.726], [0.803, 4.869, 11.975], [0.296, 1.484, 15.845], [8.708, 4.625, 12.521], [0.998, 9.593, 10.316], [8.571, 9.499, 8.798], [10.389, 3.931, 8.646], [2.335, 9.239, 11.061], [8.715, 1.389, 8.996], [10.004, 3.224, 10.024], [10.149, 8.989, 11.052], [4.686, 2.461, 15.54], [9.216, 4.729, 6.003], [3.746, 9.859, 6.47], [6.428, 7.874, 8.33], [5.076, 3.48, 5.841], [2.205, 9.547, 5.929], [0.645, 10.102, 5.774], [0.906, 2.618, 6.104], [0.977, 9.071, 8.741], [0.717, 1.18, 5.302], [7.265, 3.146, 10.294], [3.995, 2.358, 6.37], [5.842, 6.102, 6.409], [2.51, 2.918, 5.978], [4.596, 0.791, 8.753], [4.193, 1.142, 10.263], [0.59, 2.769, 7.724], [10.373, 3.712, 5.427], [0.622, 0.704, 10.22], [10.183, 8.895, 5.078], [2.782, 10.259, 14.336], [2.368, 3.288, 10.633], [6.361, 5.68, 9.883], [9.952, 4.888, 21.878], [9.811, 0.672, 18.314], [7.928, 5.039, 18.105], [1.164, 6.152, 20.079], [1.204, 0.753, 22.171], [6.452, 8.662, 23.268], [2.948, 3.415, 23.27], [6.452, 10.135, 21.878], [8.152, 9.939, 16.48], [9.77, 2.254, 19.586], [6.452, 2.163, 21.685], [8.162, 3.507, 19.478], [1.426, 8.351, 15.785], [4.7, 2.118, 23.643], [1.202, 2.123, 23.643], [4.576, 1.032, 19.877], [6.331, 2.513, 19.55], [9.952, 3.417, 23.27], [2.954, 10.138, 21.884], [9.981, 7.195, 19.408], [6.449, 3.414, 23.27], [5.975, 3.741, 17.761], [1.202, 7.371, 23.644], [9.955, 8.666, 23.272], [4.474, 10.299, 18.15], [2.952, 2.166, 21.685], [6.812, 8.234, 15.074], [4.702, 0.752, 22.17], [4.7, 6.0, 22.163], [7.967, 10.225, 18.485], [6.455, 7.412, 21.681], [4.831, 6.365, 20.036], [8.198, 2.119, 23.641], [1.197, 1.197, 17.627], [0.607, 8.61, 18.586], [3.176, 2.768, 19.716], [8.203, 7.369, 23.637], [1.201, 6.005, 22.167], [6.5, 7.421, 19.502], [1.198, 4.566, 23.696], [6.485, 1.171, 17.952], [8.088, 6.108, 20.005], [6.636, 6.523, 17.709], [4.701, 4.56, 23.691], [10.364, 3.495, 15.912], [0.29, 3.08, 17.975], [9.958, 2.168, 21.686], [2.953, 8.664, 23.27], [3.511, 8.414, 18.601], [4.85, 3.556, 20.253], [5.524, 7.042, 13.073], [8.084, 1.035, 20.081], [8.2, 4.561, 23.692], [8.407, 8.534, 19.395], [9.954, 10.138, 21.883], [3.167, 2.022, 17.819], [8.529, 3.736, 16.699], [6.451, 4.885, 21.878], [2.983, 6.411, 19.263], [4.066, 5.565, 15.633], [4.704, 7.367, 23.637], [2.951, 7.415, 21.683], [9.963, 7.417, 21.684], [10.507, 5.157, 14.477], [8.201, 6.0, 22.166], [2.49, 10.195, 17.338], [2.949, 4.888, 21.881], [8.202, 0.75, 22.17], [4.704, 9.808, 23.695], [8.201, 9.81, 23.696], [1.204, 9.814, 23.7], [3.761, 3.824, 16.658], [3.505, 7.708, 11.802], [6.802, 4.362, 14.682], [9.771, 6.939, 12.594], [1.884, 4.019, 15.952], [9.022, 1.557, 11.62], [8.979, 2.583, 14.456], [3.102, 4.507, 18.603], [2.268, 7.683, 13.602], [2.191, 6.663, 17.402], [1.284, 1.549, 19.845], [9.3, 0.393, 14.62], [7.821, 3.561, 13.53], [6.715, 2.494, 16.138], [1.981, 6.182, 15.27], [6.06, 9.29, 18.922], [1.973, 8.471, 17.496], [2.858, 5.996, 10.887], [4.5, 0.854, 13.882], [9.627, 6.035, 17.868], [5.946, 6.324, 15.014], [5.248, 9.922, 16.353]]}, "run_times": ["melt and quench of 2 cells with the learned potential PET-MAD, 64 runs (165 atoms): 2,014 to 6,081 s each on 4 vCPUs (AMD EPYC, Intel Xeon).", "r²SCAN relaxation, 128 runs (165 atoms): 111 to 1,196 s each on 16 vCPUs (AMD EPYC, Intel Xeon).", "HSE06 single point, 4 runs (165 atoms): 721 to 975 s each on 16 vCPUs (AMD EPYC, Intel Xeon)."]}